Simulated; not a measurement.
{"series": "Capture at the (-1/-2) level of Mg_C in diamond, alone and with a neighbouring defect", "what_changes": "the neighbour", "about": "These values are gathered from the members' own records, and the series may have further members that aren't given here. A pair of members is compared in the methods that have both. The methods disagree on it if two put it in opposite orders, each by more than any stated margin, and it's otherwise too close to tell if one is within that margin. Signs are counted likewise. A percentage is null where the mean size is within the margin. Agreement between methods doesn't show that they're right.", "quantities": [{"quantity": "the level above the valence band, in eV", "methods_and_checks": ["DFT, in supercells of 120 to 224 sites, with the screened hybrid HSE06, r²SCAN with 1/ε∞ of exact exchange (DD-r²SCAN), the middle-range hybrid HISS and plain r²SCAN. Each has its own band edges and its own curves, along the line between the two charges' minima. A small v is a vacancy. HSE06's levels passed their lab check, missing 55 measured ones, mostly in Si, Ge and GaN, by 0.13 eV on average (10% of the gap), while HISS's and r²SCAN's failed it. HSE06's differences within a host missed by 0.14 eV, nearly their own mean size, its only three in oxides were about 0.4 eV too shallow, and no gate oxide or silicon nitride was checked."], "members": [{"member": "Mg_C", "HSE06": 2.93, "DD-r²SCAN": 3.07, "HISS": 3.26, "r²SCAN": 2.52}, {"member": "Mg_C–v_C", "note": "Its own record has further notes.", "HSE06": 3.08, "DD-r²SCAN": 3.26, "HISS": 3.52, "r²SCAN": 2.51}, {"member": "Be_C–Mg_C", "HSE06": 3.16, "DD-r²SCAN": 3.29, "HISS": 3.46, "r²SCAN": 2.73}, {"member": "B_C–Mg_C", "note": "Its own record has further notes.", "HSE06": 4.09, "DD-r²SCAN": 4.12, "HISS": 4.45, "r²SCAN": 3.49}, {"member": "Mg_C–C_i", "HSE06": 4.48, "DD-r²SCAN": 4.72, "HISS": 5.02, "r²SCAN": 3.96}, {"member": "Mg_C–O_C", "note": "Its own record has further notes.", "HSE06": 3.95, "DD-r²SCAN": 4.14, "HISS": 4.43, "r²SCAN": 3.45}, {"member": "Mg_C–Mg_C", "note": "Its own record has further notes. In Mg_C–Mg_C(-1), Mg has left its site. In Mg_C–Mg_C(-2), Mg has left its site.", "HSE06": 3.2, "DD-r²SCAN": 3.34, "HISS": 3.51, "r²SCAN": 2.78}, {"member": "Mg_C–Si_C", "note": "Its own record has further notes. In Mg_C–Si_C(-1), Mg has left its site. In Mg_C–Si_C(-2), Mg has left its site.", "HSE06": 4.8, "DD-r²SCAN": 4.99, "HISS": 5.24, "r²SCAN": 4.28}, {"member": "Ge_C–Mg_C", "note": "Its own record has further notes. In Ge_C–Mg_C(-1), Mg has left its site. In Ge_C–Mg_C(-2), Mg has left its site. It's outside the gap in r²SCAN.", "HSE06": 4.89, "DD-r²SCAN": 5.08, "HISS": 5.33, "r²SCAN": 4.37}], "agreement": {"margin": 0.03, "all methods": {"on_each_member's_sign": {"agree": 9, "disagree": 0}, "on_each_pair's_order": {"agree": 32, "disagree": 1, "too_close_to_tell": 3}}, "DD-r²SCAN against HSE06": {"on_each_member's_sign": {"agree": 9, "disagree": 0}, "on_each_pair's_order": {"agree": 34, "disagree": 0, "too_close_to_tell": 2}, "mean_difference": 0.159, "mean_absolute_difference_as_percent_of_the_mean_size": 4.1, "mean_absolute_difference_in_changes_between_members_as_percent_of_their_mean_size": 7.1}, "HISS against HSE06": {"on_each_member's_sign": {"agree": 9, "disagree": 0}, "on_each_pair's_order": {"agree": 33, "disagree": 1, "too_close_to_tell": 2}, "mean_difference": 0.404, "mean_absolute_difference_as_percent_of_the_mean_size": 10.5, "mean_absolute_difference_in_changes_between_members_as_percent_of_their_mean_size": 10.7}, "r²SCAN against HSE06": {"on_each_member's_sign": {"agree": 9, "disagree": 0}, "on_each_pair's_order": {"agree": 35, "disagree": 0, "too_close_to_tell": 1}, "mean_difference": -0.499, "mean_absolute_difference_as_percent_of_the_mean_size": 13.0, "mean_absolute_difference_in_changes_between_members_as_percent_of_their_mean_size": 8.5}}}, {"quantity": "the mean of the two charges' relaxation energies, in eV", "methods_and_checks": ["DFT, in supercells of 120 to 224 sites, with the screened hybrid HSE06, r²SCAN with 1/ε∞ of exact exchange (DD-r²SCAN), the middle-range hybrid HISS and plain r²SCAN. Each has its own band edges and its own curves, along the line between the two charges' minima. A small v is a vacancy. These missed their lab check: 20 in HSE06, mostly in GaN, were too large by 0.17 eV on average (53% of their mean), as an offset and not a factor, though changes within a host were good to 28%."], "members": [{"member": "Mg_C", "note": "r²SCAN's rests on an extended curve.", "HSE06": 0.14, "DD-r²SCAN": 0.16, "HISS": 0.18, "r²SCAN": 0.04}, {"member": "Mg_C–v_C", "note": "Its own record has further notes.", "HSE06": 0.11, "DD-r²SCAN": 0.12, "HISS": 0.2, "r²SCAN": 0.09}, {"member": "Be_C–Mg_C", "HSE06": 0.18, "DD-r²SCAN": 0.19, "HISS": 0.22, "r²SCAN": 0.13}, {"member": "B_C–Mg_C", "note": "Its own record has further notes.", "HSE06": 0.22, "DD-r²SCAN": 0.24, "HISS": 0.27, "r²SCAN": 0.2}, {"member": "Mg_C–C_i", "HSE06": 0.08, "DD-r²SCAN": 0.08, "HISS": 0.08, "r²SCAN": 0.08}, {"member": "Mg_C–O_C", "note": "Its own record has further notes.", "HSE06": 0.52, "DD-r²SCAN": 0.55, "HISS": 0.6, "r²SCAN": 0.46}, {"member": "Mg_C–Mg_C", "note": "Its own record has further notes. In Mg_C–Mg_C(-1), Mg has left its site. In Mg_C–Mg_C(-2), Mg has left its site.", "HSE06": 0.16, "DD-r²SCAN": 0.18, "HISS": 0.21, "r²SCAN": 0.11}, {"member": "Mg_C–Si_C", "note": "Its own record has further notes. In Mg_C–Si_C(-1), Mg has left its site. In Mg_C–Si_C(-2), Mg has left its site.", "HSE06": 0.39, "DD-r²SCAN": 0.4, "HISS": 0.45, "r²SCAN": 0.34}, {"member": "Ge_C–Mg_C", "note": "Its own record has further notes. In Ge_C–Mg_C(-1), Mg has left its site. In Ge_C–Mg_C(-2), Mg has left its site.", "HSE06": 0.4, "HISS": 0.46, "r²SCAN": 0.34}]}, {"quantity": "the classical barrier to capturing an electron, in eV, where the level is in the gap and the curves give one under 2.5", "methods_and_checks": ["DFT, in supercells of 120 to 224 sites, with the screened hybrid HSE06, r²SCAN with 1/ε∞ of exact exchange (DD-r²SCAN), the middle-range hybrid HISS and plain r²SCAN. Each has its own band edges and its own curves, along the line between the two charges' minima. A small v is a vacancy. These missed their lab check: half of 16 in HSE06 were 0.12 to 2.3 eV where the measured activation energy is under 0.09, so a high one doesn't show that the real capture is slow."], "members": [{"member": "Mg_C", "note": "HSE06's is over 2.5."}, {"member": "Mg_C–v_C", "note": "Its own record has further notes. HSE06's is over 2.5."}, {"member": "Be_C–Mg_C", "note": "HSE06's is over 2.5."}, {"member": "B_C–Mg_C", "note": "Its own record has further notes. HSE06's is not found, as the level stops moving."}, {"member": "Mg_C–C_i"}, {"member": "Mg_C–O_C", "note": "Its own record has further notes. HSE06's is not found, as the level stops moving."}, {"member": "Mg_C–Mg_C", "note": "Its own record has further notes. In Mg_C–Mg_C(-1), Mg has left its site. In Mg_C–Mg_C(-2), Mg has left its site. HSE06's is over 2.5."}, {"member": "Mg_C–Si_C", "note": "Its own record has further notes. In Mg_C–Si_C(-1), Mg has left its site. In Mg_C–Si_C(-2), Mg has left its site.", "HSE06": 0.0, "DD-r²SCAN": 0.01, "HISS": 0.03, "r²SCAN": 0.05}, {"member": "Ge_C–Mg_C", "note": "Its own record has further notes. In Ge_C–Mg_C(-1), Mg has left its site. In Ge_C–Mg_C(-2), Mg has left its site.", "HSE06": 0.0, "DD-r²SCAN": 0.0, "HISS": 0.01}]}]}